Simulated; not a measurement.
{"formula": "PrGaO3", "space_group": "Pnma", "property": "surface energy and band edges", "of": {"face": "(0 0 1)", "termination": "2 O, with O at 0.79 Å beneath it as cut"}, "method": {"name": "r²SCAN on a slab, with HSE06 for the band edges that are marked so", "program": "our DFT code", "known_error": "In our tests on ten faces, ionisation energies were on average 0.4 eV off in HSE06 and 0.8 in r²SCAN, and up to 1.1 and 1.7 too low (MgO), and seven faces' affinities 0.3 and 0.4 eV off on average, and up to 0.9 and 1.2; the surface energy is untested."}, "notes": ["The band edges are the crystal's own, and leave out the face's states in the gap.", "The cut breaks 14.1 Pr–O (2.39 to 2.59 Å) and 9.4 Ga–O (1.98 Å) bonds per nm², besides 4.7 Pr–O (3.11 Å) contacts, for the two new faces together.", "The band edges leave out the 4f levels of Pr, which may really lie in the gap and set the ionisation energy or the affinity.", "The slab is bare and stoichiometric. A learned potential (PET-OMat) chose its cut and starting positions, from which r²SCAN relaxed it, with its middle held. A reconstruction may have been missed.", "The remaining notes are on the crystal's structure and ground state.", "Pr is calculated as trivalent, with its 4f electrons held in the core, so their moment and levels are left out. Its PAW file is pslibrary's, regenerated with an added f projector that was set by agreement with VASP.", "Pr's filled 4f level can really lie above the anions' bands, and narrow the gap greatly.", "The gap in r²SCAN is usually too narrow, unless a real 4f level lies inside it."], "caution": "The crystal's structure or ground state is in some doubt; see the notes after the results.", "structure": {"cell": {"a": 5.505, "b": 7.757, "c": 5.477}, "sites": [["Pr", "4c", 0.0358, 0.25, 0.4913], ["Ga", "4a", 0, 0, 0], ["O", "4c", 0.4863, 0.25, 0.5746], ["O", "8d", 0.2178, 0.5403, 0.7187]], "relaxed_in": "r²SCAN", "starting_structure": "a calculated one from the Materials Project", "slab": {"atoms": 60, "thickness_A": 16.4, "surface_cell": {"a": 5.5, "b": 7.76, "gamma": 90.0}}}, "values": {"surface_energy_J_per_m2": 1.5, "ionisation_energy_eV": 6.71, "electron_affinity_eV": 2.21, "ionisation_energy_hse06_eV": 7.4, "electron_affinity_hse06_eV": 1.88, "gap_at_face_eV": 3.12, "filled_surface_states_above_valence_top_eV": 0.26, "empty_surface_states_below_conduction_bottom_eV": 1.12, "tensile_surface_stress_averaged_over_directions_N_per_m": 2.7, "outer_atoms_move_out_from_slab_middle_A": {"O": -0.24}}, "ground_state": {"method": "r²SCAN", "program": "our DFT code", "energy_above_hull_meV_per_atom": 0, "magnetic_order_without_4f_moments": "none"}, "notes_on_the_results": {"notes": ["The remaining notes are on the crystal's structure and ground state.", "Only estimates put some other structures of this formula higher, so one may still be lower. They rest partly on a stored DFT result in VASP's r²SCAN, shifted by a fit to the scale of our DFT code's r²SCAN, and partly on structures that a learned potential relaxed, and DFT didn't."]}, "run_times": {"this_property": ["The learned potential PET-OMat, first guess at the structure, which DFT may not use (20 atoms): 8 s on 4 vCPUs (Intel Xeon).", "The learned potential PET-OMat, screening and relaxations of candidate slabs, 3 runs (at most 128 atoms): from 74 s (1 face) to 11 min (12 faces) on 16 vCPUs (AMD EPYC), summing to 14 min.", "Our DFT code, r²SCAN relaxation in a fixed cell (80 atoms, 6 k-points, cell with vacuum, 7 steps): 5 s on one H100 GPU.", "Our DFT code, r²SCAN relaxation in a fixed cell, 2 runs (40 atoms, 9 k-points, cell with vacuum): 1.7 min (8 steps) and 2.3 min (7 steps) on 4 vCPUs (Intel Xeon).", "Our DFT code, r²SCAN single point (80 atoms, 6 k-points, cell with vacuum): 4 s on one H100 GPU.", "Our DFT code, r²SCAN single point, 5 runs: from 7 s (20 atoms, 60 k-points) to 44 s (40 atoms, 12 k-points, cell with vacuum) on 4 vCPUs (Intel Xeon 6975P-C), summing to 1.9 min.", "Our DFT code, r²SCAN relaxation in a fixed cell, 2 runs (60 atoms, 9 k-points, cell with vacuum, 7 steps): 31 to 33 s each on 16 vCPUs (AMD EPYC).", "Our DFT code, r²SCAN single point, 2 runs (60 atoms, 12 k-points, cell with vacuum): 22 to 24 s each on 16 vCPUs (AMD EPYC).", "Our DFT code, r²SCAN single point, 2 runs (40 atoms, 6 k-points, cell with vacuum): 27 to 31 s each on 4 vCPUs (AMD EPYC).", "Our DFT code, r²SCAN single point with band energies, 2 runs (60 atoms, 12 k-points, bands at 22 k-points, cell with vacuum): 47 to 55 s each on 16 vCPUs (AMD EPYC).", "Our DFT code, r²SCAN single point with band energies, 2 runs (20 atoms, bands at 1 k-point): 10 s (24 k-points) and 11 s (32 k-points) on 4 vCPUs (AMD EPYC).", "Our DFT code, HSE06 single point with band energies (20 atoms, 24 k-points, bands at 2 k-points): 55 s on 16 vCPUs (AMD EPYC).", "Our DFT code, HSE06 single point, 2 runs (40 atoms, 6 k-points, cell with vacuum): 6.9 to 7.0 min each on 16 vCPUs (AMD EPYC).", "Together these used 9.0 vCPU-hours and 9 s of an H100.", "These runs were for 3 cuts of its faces together."]}}